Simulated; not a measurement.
{"formula": "ZnNiP2O7", "space_group": "P-1", "property": "magnetic ground state among collinear orders", "method": {"name": "r²SCAN+U (U = 2.4 eV on Ni)", "program": "dft", "known_error": "On oxides and halides with a U in our tests, it told rightly whether a magnet has a net moment or is an antiferromagnet in 158 of 184, missed measured ordered moments by 0.3 μB on average, and gave an order to 10 of 11 that really have none. Its competing phases and elements may have used any of our builds. Put on one zero, their energies agreed within 0.13 meV per atom in nine of ten, but about one magnetic run in fifty ended in another state."}, "notes": ["The moments are spins alone, and a site's is that within a sphere whose radius is about 0.4 of its atom's shortest bond.", "A label such as O7 counts that element's sites, in the structure's order.", "In our tests on oxides of divalent Mn or Ni, the gap in r²SCAN with a U was mostly too narrow, by up to 1.8 eV."], "caution": "Some of these results are doubtful; see the notes after them.", "structure": {"cell": {"a": 5.489, "b": 6.316, "c": 7.317, "alpha": 82.45, "beta": 87.28, "gamma": 71.86}, "sites": [["Zn", "2i", 0.1785, 0.3452, 0.3424], ["Ni", "2i", 0.2354, 0.8379, 0.8037], ["P", "2i", 0.2699, 0.8046, 0.3901], ["P", "2i", 0.3083, 0.3134, 0.9058], ["O", "2i", 0.1098, 0.0463, 0.3272], ["O", "2i", 0.1099, 0.6457, 0.4289], ["O", "2i", 0.1395, 0.5494, 0.8334], ["O", "2i", 0.1902, 0.1324, 0.889], ["O", "2i", 0.4058, 0.3082, 0.0993], ["O", "2i", 0.4383, 0.7225, 0.2179], ["O", "2i", 0.438, 0.7923, 0.5545]], "relaxed_in": "r²SCAN+U (U = 2.4 eV on Ni)", "starting_structure": "a calculated one from the Materials Project"}, "values": {"magnetic_order": "antiferromagnetic", "kind_of_order_is_decided_in_this_method": true, "net_moment_μB_per_formula_unit": 0.0, "site_moments_μB": {"Ni": [1.71, -1.71], "O7": [0.03, -0.03]}, "list_of_orders": [{"order": "the ground state's order (spins opposed in all of the Ni–Ni pairs at 4.08 Å, none at 4.98 Å, none at 5.10 Å and all at 5.19 Å)", "energy_meV_per_magnetic_atom": -2.4}, {"order": "spins opposed in all of the Ni–Ni pairs at 4.08 Å, none at 4.98 Å, all at 5.10 Å and all at 5.19 Å", "energy_meV_per_magnetic_atom": -2.3}, {"order": "spins opposed in none of the Ni–Ni pairs at 4.08 Å, none at 4.98 Å, none at 5.10 Å and all at 5.19 Å", "energy_meV_per_magnetic_atom": -2.2}, {"order": "spins opposed in none of the Ni–Ni pairs at 4.08 Å, none at 4.98 Å, all at 5.10 Å and all at 5.19 Å", "energy_meV_per_magnetic_atom": -2.2}, {"order": "parallel spins", "energy_meV_per_magnetic_atom": 0}]}, "ground_state": {"method": "r²SCAN+U", "program": "dft", "energy_above_hull_meV_per_atom": 16}, "notes_on_the_results": {"notes": ["By their coarse meshes of k-points, the list's energies can be several meV off.", "The crystal lies 16 meV per atom above another structure of this formula, one from the Materials Project in space group P2_1/c.", "Spins are opposed in all of the Ni–Ni pairs at 4.08 Å and in none at 4.98 Å. The spins form (011) layers 1.4 to 3.5 Å apart, two up and two down.", "This is the lowest state found from 17 collinear starts. The list's distances and energies, per Ni, are from rougher runs with fewer k-points, on the structure relaxed from parallel spins. With the full k-points, and relaxed only where that promised a gain, this state lies 2.4 meV per Ni below parallel spins. Relaxing this order promised next to no gain, so its structure is the one to which the parallel start relaxed. The list leaves out further states, from −1.4 up."]}}